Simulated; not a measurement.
{"series": "Films of Nb2B3 (space group Cmcm) with diffuse faces", "what_changes": "the face and the current's direction", "about": "These values are gathered from the members' own records, and the series may have further members that aren't given here. A pair of members is compared in the methods that have both. The methods disagree on it if two put it in opposite orders, each by more than any stated margin, and it's otherwise too close to tell if one is within that margin. Signs are counted likewise. A percentage is null where the mean size is within the margin. Agreement between methods doesn't show that they're right.", "quantities": [{"quantity": "the resistivity at 10 nm and 295 K, in µΩ cm", "methods_and_checks": ["Plane-wave PAW DFT, on perfect crystals, each at its functional's own 0 K lattice. Each film or square line is a flawless single crystal at 295 K, with the bulk's bands, and with walls that are assumed to scatter every electron diffusely. Grain boundaries, liners, surface states and confinement are left out, so the narrowest widths only show that model's limit. It's solved in the relaxation-time approximation, in which each state takes the transport time of the nearest patch of the Fermi surface in the bulk's full Boltzmann solution for scattering by phonons. A mean is over 192 evenly spread orientations, as for long grains in series. This model passed its lab check on elemental metals' films. With diffuse faces the main method differed from 16 measured rises in resistivity of thin single-crystal films, of 6 elemental metals and nearly all from one laboratory, by 39% on average (12 too low), where our limit for passing is 50%, and gave about half of the one magnet's. It differed from 12 less certain values by a factor of 1.5 on average. An earlier study of this model missed a stricter limit on more films. Lines are unchecked. No compound has a firm check. The indices count a conventional cell whose a, b and c are 3.31, 19.49 and 3.13 Å."], "members": [{"member": "(001), with the current along [100]", "r²SCAN": 19.5, "PBEsol": 18.8, "RPBE": 20.4, "r²SCAN with spin–orbit coupling": 19.7}, {"member": "(001), with the current at right angles to [100]", "r²SCAN": 24.0, "PBEsol": 21.9, "RPBE": 24.3, "r²SCAN with spin–orbit coupling": 24.2}, {"member": "(100), with the current along [001]", "r²SCAN": 13.6, "PBEsol": 12.7, "RPBE": 13.9, "r²SCAN with spin–orbit coupling": 13.8}, {"member": "(100), with the current at right angles to [001]", "r²SCAN": 24.3, "PBEsol": 22.1, "RPBE": 24.6, "r²SCAN with spin–orbit coupling": 24.5}, {"member": "(010), with the current along [001]", "r²SCAN": 11.3, "PBEsol": 10.4, "RPBE": 11.6, "r²SCAN with spin–orbit coupling": 11.4}, {"member": "(010), with the current at right angles to [001]", "r²SCAN": 15.9, "PBEsol": 15.1, "RPBE": 16.7, "r²SCAN with spin–orbit coupling": 16.1}, {"member": "(110), with the current along [001]", "r²SCAN": 13.6, "PBEsol": 12.6, "RPBE": 13.9, "r²SCAN with spin–orbit coupling": 13.7}, {"member": "(110), with the current at right angles to [001]", "r²SCAN": 24.2, "PBEsol": 22.0, "RPBE": 24.5, "r²SCAN with spin–orbit coupling": 24.4}, {"member": "(101), with the current along [10-1]", "r²SCAN": 14.2, "PBEsol": 13.1, "RPBE": 14.6, "r²SCAN with spin–orbit coupling": 14.4}, {"member": "(101), with the current at right angles to [10-1]", "r²SCAN": 24.0, "PBEsol": 21.7, "RPBE": 24.3, "r²SCAN with spin–orbit coupling": 24.1}, {"member": "(011), with the current along [100]", "r²SCAN": 19.5, "PBEsol": 18.8, "RPBE": 20.3, "r²SCAN with spin–orbit coupling": 19.7}, {"member": "(011), with the current at right angles to [100]", "r²SCAN": 23.9, "PBEsol": 21.7, "RPBE": 24.2, "r²SCAN with spin–orbit coupling": 24.0}, {"member": "(111), with the current along [10-1]", "r²SCAN": 14.2, "PBEsol": 13.1, "RPBE": 14.6, "r²SCAN with spin–orbit coupling": 14.4}, {"member": "(111), with the current at right angles to [10-1]", "r²SCAN": 23.8, "PBEsol": 21.6, "RPBE": 24.1, "r²SCAN with spin–orbit coupling": 24.0}], "agreement": {"margin": 0.2, "all methods": {"on_each_member's_sign": {"agree": 14, "disagree": 0}, "on_each_pair's_order": {"agree": 78, "disagree": 0, "too_close_to_tell": 13}}, "PBEsol against r²SCAN": {"on_each_member's_sign": {"agree": 14, "disagree": 0}, "on_each_pair's_order": {"agree": 78, "disagree": 0, "too_close_to_tell": 13}, "mean_difference": -1.46, "mean_absolute_difference_as_percent_of_the_mean_size": 7.7, "mean_absolute_difference_in_changes_between_members_as_percent_of_their_mean_size": 13.2}, "RPBE against r²SCAN": {"on_each_member's_sign": {"agree": 14, "disagree": 0}, "on_each_pair's_order": {"agree": 79, "disagree": 0, "too_close_to_tell": 12}, "mean_difference": 0.429, "mean_absolute_difference_as_percent_of_the_mean_size": 2.3, "mean_absolute_difference_in_changes_between_members_as_percent_of_their_mean_size": 3.7}, "r²SCAN with spin–orbit coupling against r²SCAN": {"on_each_member's_sign": {"agree": 14, "disagree": 0}, "on_each_pair's_order": {"agree": 79, "disagree": 0, "too_close_to_tell": 12}, "mean_difference": 0.171, "mean_absolute_difference_as_percent_of_the_mean_size": 0.9, "mean_absolute_difference_in_changes_between_members_as_percent_of_their_mean_size": 0.8}}}]}